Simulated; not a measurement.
{"formula": "NpCuAs2", "space_group": "P4/nmm", "property": "relaxed structure and formation energy", "method": {"name": "r²SCAN", "program": "dft", "known_error": "On compounds of Pa to Cm in our tests, with or without rVV10, it missed over 50 measured formation enthalpies by 0.07 to 0.08 eV per atom and 147 volumes by 2.2% on average."}, "notes": ["A learned potential took the relaxation's first steps, and DFT finished it. No distortion of lower symmetry was looked for, except any that an order of spins or orbitals brings, so the crystal may be unstable against one.", "The values with spin–orbit coupling rest on a further run, with no atom moved and the spins started along c. All the others leave it out. With Pa to Cm we haven't tested the coupling's effect on the formation energy against measurement, and it can differ much between functionals and between programs.", "The hull is built from a list of measured and predicted phases of these elements, in the same method. Most of those were relaxed by a learned potential and then loosely by DFT, which in a few left the potential's cell as it was.", "In our tests the cohesive energies of 22 transition metals missed by 0.4 eV per atom on average, and a compound carries its elements' errors in proportion.", "In our tests the cohesive energies of Th to Cm missed by up to 1 eV per atom.", "The states at the Fermi level are averaged over about 0.1 eV.", "A label such as As1 counts that element's sites, in the structure's order.", "A partly filled 5f shell has several states in r²SCAN, and a calculation can end in one that is up to 0.1 eV per atom above the lowest, with another gap and another ranking of the magnetic orders. In our tests, r²SCAN's volumes for metals with moments on uranium, plutonium or americium ran from 6% too small to 15% too large.", "The moments on neptunium are the spins alone, without the orbital moment, which opposes the spin and is usually as large or larger. The real moments on neptunium, and their order, may be quite different, and in many such metals they vanish.", "Neptunium has no stable isotope, so this crystal is radioactive.", "DFT can miss strong correlation in the 5f bands of neptunium, so the real states at the Fermi level may be quite different.", "r²SCAN can give a metal moments that are too large, or that the real one lacks, and can choose the wrong order."], "caution": "Some of these results are doubtful; see the notes after them.", "structure": {"origin_choice": 2, "cell": {"a": 3.926, "c": 10.011}, "sites": [["Np", "2c", 0.25, 0.25, 0.2653], ["Cu", "2a", 0.75, 0.25, 0], ["As", "2b", 0.75, 0.25, 0.5], ["As", "2c", 0.25, 0.25, 0.8469]], "relaxed_in": "r²SCAN", "before_relaxation": {"source": "a calculated one from the Open Quantum Materials Database", "left_out_as_compressed": true, "compared_with": "the relaxed cell, which is over 3% larger"}}, "values": {"formation_energy_eV_per_atom": -0.798, "energy_above_hull_meV_per_atom": 11, "cohesive_energy_eV_per_atom": 4.3, "band_gap_eV": 0.0, "states_at_fermi_level_per_eV_per_atom": 0.33, "unenhanced_sommerfeld_coefficient_mJ_per_K2_per_mol_of_atoms": 0.78, "density_g_per_cm3": 9.69, "volume_Å3_per_atom": 19.29, "magnetic_order": "antiferromagnetic", "kind_of_order_is_decided_in_this_method": true, "net_moment_μB_per_formula_unit": 0.0, "formation_energy_with_spin_orbit_eV_per_atom": -0.766, "band_gap_with_spin_orbit_eV": 0.0, "states_at_fermi_level_with_spin_orbit_per_eV_per_atom": 0.37, "dimensions_of_bonding": 3, "is_polar": false, "nearest_neighbours_Å": {"Cu–As": 2.49, "As–As": 2.78, "Np–As": 3.0}, "neighbours": {"Np": "8 As (4 at 3.00 and 4 at 3.06 Å) and 4 Cu at 3.30 Å", "Cu": "4 As at 2.49 Å, 4 Cu at 2.78 Å and 4 Np at 3.30 Å [CuAs₄ tetrahedron, angles 104 to 112°]", "As1": "4 As at 2.78 Å and 4 Np at 3.06 Å", "As2": "4 Cu at 2.49 Å and 4 Np at 3.00 Å"}, "shortest_distances_of_other_pairs_Å": {"Np–Np": 3.93}, "lowest_mixture_of_other_formulas": [{"formula": "Np2Cu4As5", "space_group": "C2/m", "share_of_atoms": 0.688, "formation_energy_eV_per_atom": -0.581, "structure_is_by_analogy": true}, {"formula": "NpAs2", "space_group": "P2_1", "share_of_atoms": 0.188, "formation_energy_eV_per_atom": -0.966, "structure_is_by_analogy": true}, {"formula": "NpAs", "space_group": "Fm-3m", "share_of_atoms": 0.125, "formation_energy_eV_per_atom": -1.378, "structure_is_from": "the Materials Project"}], "energy_above_that_mixture_meV_per_atom": -45}, "notes_on_the_results": {"notes": ["Through its 8 As, Np shares faces with 4 Np, edges with 4 Np and 4 Cu, and corners with 4 Np and 8 Cu. Through its 4 As, Cu shares edges with 4 Np and 4 Cu, and corners with 8 Np and 4 Cu (Cu–As–Cu 104°).", "The formation energy is relative to α-Np, fcc Cu and black As (not its usual form).", "The crystal lies 11 meV per atom above another structure of this formula, one from our own calculations in space group I4/mmm. That structure has a formation energy of −0.809 eV per atom and 19.4 Å³ per atom, and is listed with 8 atoms in its primitive cell. On its own mesh of k-points, that structure's gap is zero in r²SCAN (a full calculation may find another magnetic order, and a gap that differs by about 1 eV).", "The NpAs₂ in the mixture lies 41 meV per atom below a measured form, which is in space group P4/nmm (COD 1008990).", "The relaxed crystal is itself among the listed phases, one built by analogy.", "Against the structure on which the magnetic orders were first compared, the lowest one's relaxation strains the crystal by up to 3.2% and shifts atoms by up to 0.04 Å."]}, "run_times": {"relaxation_and_ground_state": ["The learned potential PET-OMat, first guess at the structure, which DFT may not use (8 atoms): 12 s on 4 vCPUs (AMD EPYC).", "r²SCAN single point, 9 runs (spin-polarised): from 38 s (8 atoms, 64 k-points) to 2.6 min (16 atoms, 144 k-points, light settings) on 4 vCPUs, summing to 13 min.", "r²SCAN single point, 7 runs (16 atoms, spin-polarised): from 22 s (150 k-points, light settings) to 3.8 min (280 k-points) on 16 vCPUs (Intel Xeon), summing to 10 min.", "r²SCAN relaxation, 5 runs (spin-polarised): from 80 s (8 atoms, 256 k-points, 6 steps) to 12 min (16 atoms, 144 k-points, 9 steps) on 16 vCPUs (Intel Xeon), summing to 30 min.", "r²SCAN single point with band energies (8 atoms, 588 k-points, bands at 149 k-points, spin-polarised): 37 s on 16 vCPUs (AMD EPYC).", "r²SCAN single point with density of states (8 atoms, 128 k-points, 1,024-point k-mesh for the density of states, spin-polarised): 15 s on 16 vCPUs (AMD EPYC).", "r²SCAN+SOC single point with density of states (8 atoms, 128 k-points, 1,024-point k-mesh for the density of states): 2.5 min on 16 vCPUs (Intel Xeon).", "Together these used 13 vCPU-hours."]}}